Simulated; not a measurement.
{"formula": "Zn2OS", "space_group": "I-42d", "property": "dielectric response", "method": {"name": "r²SCAN perturbation theory, at 0 K", "program": "dft", "known_error": "In our tests against measurements, in r²SCAN, electronic permittivities of main-group and closed-shell compounds were typically 4% too high (65 crystals), and static ones under 20 were 4% off (85, mostly measured at room temperature)."}, "notes": ["The indices and the reflectance, at normal incidence, hold well below the gap and above the vibrations, and the polarisability is by Clausius and Mossotti's relation. A single permittivity is a mean over directions, and the single index and the reflectance follow from the mean electronic permittivity. The principal indices are listed lowest first, and the birefringence is their spread.", "Tensors have x along a and y in the plane of a and b, and a Born tensor is that of the atom at its site's listed position, with a row for each direction of the field.", "The listed frequencies are harmonic, at Γ and transverse, with each degenerate set given once. Stability away from Γ wasn't calculated.", "The static permittivity is for a cell that keeps its shape, so it leaves out any part from a piezoelectric strain.", "The remaining notes are on the crystal's structure and ground state.", "The gap of an oxide of Zn, Cd, In or tetravalent Sn in r²SCAN is often half the real one."], "caution": "Some of these results are doubtful; see the notes after them.", "structure": {"cell": {"a": 4.958, "c": 9.901}, "sites": [["Zn", "8d", 0.1943, 0.25, 0.125], ["O", "4a", 0, 0, 0], ["S", "4b", 0, 0, 0.5]], "relaxed_in": "r²SCAN", "starting_structure": "a calculated one from the Open Quantum Materials Database"}, "values": {"static_permittivity": 9.63, "electronic_permittivity": 5.16, "ionic_permittivity": 4.47, "refractive_index": 2.27, "principal_refractive_indices": [2.269, 2.269, 2.279], "birefringence": 0.01, "reflectance_below_the_gap": 0.151, "electronic_polarisability_Å3_per_formula_unit": 8.44, "static_permittivity_tensor": [[9.75, 0, 0], [0, 9.75, 0], [0, 0, 9.41]], "electronic_permittivity_tensor": [[5.15, 0, 0], [0, 5.15, 0], [0, 0, 5.19]], "born_charges_e": [{"site": "Zn", "mean": 2.12, "tensor": [[2.21, 0, 0], [0, 2.08, 0.02], [0, -0.01, 2.08]]}, {"site": "O", "mean": -2.48, "tensor": [[-2.47, -0.17, 0], [0.17, -2.47, 0], [0, 0, -2.51]]}, {"site": "S", "mean": -1.77, "tensor": [[-1.82, 0.08, 0], [-0.08, -1.82, 0], [0, 0, -1.66]]}], "infrared_active_frequencies_cm-1": [102, 137, 145, 280, 289, 335, 430, 434, 450], "permittivity_that_each_adds": [0.0, 0.01, 0.0, 0.91, 2.25, 0.01, 0.75, 0.5, 0.05], "other_optical_frequencies_cm-1": [139, 203, 204, 256, 339, 476], "highest_polar_longitudinal_frequency_cm-1": 508}, "ground_state": {"method": "r²SCAN", "program": "dft", "energy_above_hull_meV_per_atom": 65, "magnetic_order": "none"}, "notes_on_the_results": {"notes": ["The k-mesh may be coarse for the vibrations. It wasn't refined further, since a small error in their forces would change the static permittivity by under 4%.", "Of the 4.47 that the ions add to the mean permittivity, 2.25 comes from the vibration at 289 cm⁻¹ (kinetic energy 69% S and 26% Zn), 0.91 from that at 280 cm⁻¹ (68% S and 29% Zn) and 0.75 from that at 430 cm⁻¹ (87% O). The polar vibrations' mean frequency, weighted by what each adds and taken over inverse squares, is 313 cm⁻¹.", "The lowest optical vibration's kinetic energy is 88% Zn and 11% S, and the highest one's 98% O."]}, "run_times": {"this_property": ["r²SCAN DFPT Γ-point phonons, permittivity and Born charges with their ground state (8 atoms, 128 k-points, 432-point k-mesh for the density and further k-points of its own for the field's response): 28 s on 16 vCPUs (AMD EPYC)."]}}